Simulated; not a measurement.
{"formula": "K2LiScP2", "space_group": "Ibam", "property": "electric field gradients and quadrupole couplings", "method": {"name": "r²SCAN+rVV10", "program": "dft", "known_error": "In our tests on 74 crystals, 83 quadrupole couplings of various elements lay typically 10% from the measured ones, and within 25% four times in five, though small ones can be far off."}, "notes": ["The gradients are for atoms at rest. Vzz is the tensor's principal value of largest size. A coupling is the size of eQVzz/h, for the isotope's tabulated quadrupole moment Q (Stone, IAEA, INDC(NDS)-0833, 2021).", "The remaining notes are on the crystal's structure and ground state.", "The gap in r²SCAN+rVV10 is typically 20 to 30% too narrow, by our tests."], "caution": "Some of these results are doubtful; see the notes after them.", "structure": {"cell": {"a": 6.419, "b": 14.464, "c": 6.493}, "sites": [["K", "8j", 0.2118, 0.1794, 0], ["Li", "4a", 0, 0, 0.25], ["Sc", "4b", 0.5, 0, 0.25], ["P", "8j", 0.2343, 0.4095, 0]], "relaxed_in": "r²SCAN+rVV10", "starting_structure": "a calculated one from the Open Quantum Materials Database"}, "values": {"sites": {"K": {"Vzz_1e21_V_per_m2": -0.67, "asymmetry": 0.35, "isotope": "39K", "quadrupole_coupling_size_MHz": 0.984, "highest_NQR_line_MHz": 0.502}, "Li": {"Vzz_1e21_V_per_m2": 0.106, "asymmetry": 0.45, "isotope": "7Li", "quadrupole_coupling_size_MHz": 0.103, "highest_NQR_line_MHz": 0.053}, "Sc": {"Vzz_1e21_V_per_m2": 3.12, "asymmetry": 0.9, "Vzz_axis": "along b", "isotope": "45Sc", "quadrupole_coupling_size_MHz": 16.6, "highest_NQR_line_MHz": 3.24}, "P": {"Vzz_1e21_V_per_m2": 3.22, "asymmetry": 0.22}}}, "ground_state": {"method": "r²SCAN+rVV10", "program": "dft", "energy_above_hull_meV_per_atom": 0, "magnetic_order": "none"}, "notes_on_the_results": {"notes": ["Where the asymmetry is near 1, Vzz's sign and axis say little."]}, "run_times": {"this_property": ["r²SCAN+rVV10 single point with electric field gradients (12 atoms, 128 k-points): 26 s on 4 vCPUs (Intel Xeon)."]}}